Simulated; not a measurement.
{"formula": "La6CBi2N", "space_group": "Fm-3m", "property": "Bader charges", "method": {"name": "r²SCAN+rVV10, with Bader's analysis of the density", "program": "our DFT code", "known_error": "In our tests on over 100 crystals, our DFT code's and VASP's mean charges of an element differed by 0.01 e in the median, and by about 0.3 e at most, in perchlorates, where our DFT code's match a calculation with all the electrons."}, "notes": ["A Bader charge is not an oxidation state: in a salt it's usually smaller, and in an alloy it also counts how the atoms share the space.", "Our own script averages the atoms' charges, and gives any maximum of the density on a bond between two like atoms of a non-metal or metalloid to those atoms.", "Electrons between the atoms, as in an electride, count as an atom's unless the density has a maximum there.", "The values leave out spin–orbit coupling."], "structure": {"cell": {"a": 10.293}, "sites": [["La", "24e", 0.2513, 0, 0], ["C", "4a", 0, 0, 0], ["Bi", "8c", 0.25, 0.25, 0.25], ["N", "4b", 0.5, 0.5, 0.5]], "relaxed_in": "r²SCAN+rVV10", "starting_structure": "a calculated one from the Alexandria database"}, "values": {"mean_charges_e": {"La": 1.25, "C": -2.04, "Bi": -1.81, "N": -1.85}, "mean_basin_volumes_Å3": {"La": 24.8, "C": 17.3, "Bi": 45.9, "N": 14.9}}, "ground_state": {"method": "r²SCAN+rVV10", "program": "our DFT code", "energy_above_hull_meV_per_atom": 33, "magnetic_order": "none"}, "run_times": {"this_property": ["Our DFT code, r²SCAN+rVV10 single point with Bader charges (10 atoms, 7×7×7 k-mesh): 24 s on 4 vCPUs (AMD EPYC)."]}}